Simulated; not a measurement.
{"formula": "PbClF", "space_group": "P4/nmm", "property": "lattice thermal conductivity", "of": {"temperature_K": 300}, "method": {"name": "the phonons' Boltzmann equation with three-phonon, four-phonon and isotope scattering, and wave-like tunnelling between branches, on forces from r²SCAN", "program": "The DFT code, phono3py 4.13 and FourPhonon 1.3, with our own scripts for the force constants", "known_error": "In our tests near 300 K, some in PBEsol, crystals that were too anharmonic for this method or had imaginary modes came out at 0.3 to 4 times the measured value."}, "notes": ["Wavevectors q are in the reciprocal axes of the conventional cell.", "The vibrations are calculated without spin–orbit coupling, which can shift them with such heavy atoms.", "The remaining notes are on the crystal's structure and ground state.", "Without spin–orbit coupling, the gap in r²SCAN of a halide of Tl or Pb is typically about 10% too narrow.", "With spin–orbit coupling a gap in r²SCAN is usually too narrow, so it needn't be nearer the real one than the gap without."], "caution": "Some of these results are doubtful; see the notes after them.", "values": {"conductivity_W_per_m_K": null}, "structure": {"origin_choice": 2, "cell": {"a": 4.108, "c": 7.262}, "sites": [["Pb", "2c", 0.25, 0.25, 0.2043], ["Cl", "2c", 0.25, 0.25, 0.6502], ["F", "2a", 0.75, 0.25, 0]], "relaxed_in": "r²SCAN", "starting_structure": "a measured one from the Crystallography Open Database"}, "ground_state": {"method": "r²SCAN", "program": "dft", "energy_above_hull_meV_per_atom": 0, "magnetic_order": "none"}, "notes_on_the_results": {"notes": ["The conductivity isn't settled, since at 300 K the calculated widths of its phonons are on average 10.8% of their frequencies, and we trust this perturbation theory only up to 8%. The fitted force constants give no imaginary phonon.", "The solution itself came to 0.99 W/(m K), as a mean over directions. That and the figures below may be far off, and count as no values. In our tests, crystals that were too anharmonic mostly came out at 0.4 to 0.9 times their measured conductivities, but CuI at 4 times. The force constants were fitted to the forces in 108 randomly displaced supercells, with Born charges found by perturbation theory with r²SCAN.", "By direction, the solution came to 1.16 W/(m K) in the plane of a and b, and 0.67 along c.", "The heat capacity is 1.94 MJ/(m³ K). In displacements as large as classical thermal motion's, the cubic forces are 20% of the harmonic ones. The strongest bonds set that figure, which says little of a loosely held atom. Over all the modes, most of which carry little heat, the phonons' widths are on average 10.8% of their frequencies. Four-phonon collisions make 20% of the scattering of those that carry the heat.", "Half of the heat is carried by phonons below 42 cm⁻¹, and nine tenths below 174, in a spectrum that reaches 351. Half is carried by free paths of over 2.3 nm, in modes that hold 3.6% of the heat capacity. Half is carried by phonons that are faster than 1.6 km/s, and half by those that live longer than 1.9 ps. These medians follow whichever modes still carry the heat, so more scattering can raise them.", "By frequency, in steps of 25 cm⁻¹ from zero, the shares of the heat are 32, 23, 13, 7, 8, 5, 2, 2 and 3%, with 5% above 225. By branch, counted from the lowest at each wavevector, the first 6 carry 15, 18, 24, 8, 7 and 2%, and the other 12 together 25%.", "These are the 8 modes with the largest shares of the heat on this mesh of 2,025 wavevectors, each with its number of equivalent wavevectors, its frequency, speed and lifetime, and their joint share: branch 3 at q = (1/15, 0, 0), ×4, 19 cm⁻¹, 3.4 km/s, 34 ps, 6.4%; branch 3 at q = (1/15, 0, 1/9), ×8, 24 cm⁻¹, 3.1 km/s, 13 ps, 3.4%; branch 1 at q = (1/15, 0, 1/9), ×8, 12 cm⁻¹, 1.5 km/s, 44 ps, 2.6%; branch 3 at q = (0, 0, 1/9), ×2, 15 cm⁻¹, 3.0 km/s, 37 ps, 2.4%; branch 1 at q = (1/15, 0, 0), ×4, 9 cm⁻¹, 1.6 km/s, 39 ps, 1.7%; branch 3 at q = (1/15, 1/15, 1/9), ×8, 31 cm⁻¹, 3.1 km/s, 7.0 ps, 1.6%; branch 2 at q = (1/15, 1/15, 0), ×4, 13 cm⁻¹, 1.7 km/s, 37 ps, 1.4%; branch 3 at q = (1/15, 1/15, 0), ×4, 28 cm⁻¹, 3.4 km/s, 9.0 ps, 1.4%. The modes nearest Γ also stand for the longer waves that the mesh misses, so their shares, and those of the lowest frequencies, depend on the mesh. The four-phonon rates are sampled at random, so the lifetime and share of a mode that is scattered mostly that way can be far off.", "It would be 21% higher without four-phonon scattering, the same with one isotope of each element, and 1% lower by relaxation times, which treat every collision as resisting the flow. Tunnelling between modes gives 20% of it, or 0.20 W/(m K), which is left out of the shares of the heat above. Our own correction for the longest sound waves, which phono3py's mesh samples poorly, gives 8% of the conductivity. In grains of 100 nm, whose walls scatter every phonon, it is 0.88 W/(m K), or 89% as much. That includes 0.20 W/(m K) of tunnelling, which was calculated again with the walls' scattering added to the modes' widths. Of the heat in those grains, tunnelling aside, half is carried below 52 cm⁻¹ and nine tenths below 193, and the lowest three branches carry 51%. With tunnelling, the conductivity within such a grain is 1.03 W/(m K) along a, 1.03 along b and 0.57 along c. Tunnelling isn't calculated again for the mean values without four-phonon scattering and with one isotope of each element, but is held at 0.20 W/(m K).", "By the fitted force constants, the lowest optical mode at Γ is 44 cm⁻¹, moving the atoms mostly perpendicular to c, with 100% of its kinetic energy on Pb; and the lowest mode of the waves that double the cell, at Z, is 23 cm⁻¹, moving the atoms mostly perpendicular to c, with 95% of its kinetic energy on Pb. Under 40 cm⁻¹ the fit can be off by tens of cm⁻¹, and can hide a weak instability. A mode can be low because its atoms are heavy, so these shares needn't show which atom is held most loosely.", "At 300 K its phonons are strongly damped. Heat then also shifts their frequencies, which is left out, and can change the value by a third or more.", "A separate calculation of its harmonic spectrum, by frozen waves, found no imaginary mode at its own wavevectors."]}, "run_times": {"this_property": ["Drawing of randomly displaced supercells: 1 s on 4 vCPUs (AMD EPYC).", "r²SCAN single point, 112 runs: from 6 s (18 atoms, 6 k-points) to 23 s (30 atoms, 2×2×2 k-mesh) on 4 vCPUs (AMD EPYC), summing to 23 min.", "r²SCAN DFPT permittivity and Born charges with their ground state (6 atoms, 72 k-points, further k-points of its own for the field's response): 11 s on 4 vCPUs (AMD EPYC).", "phono3py and FourPhonon, phonon Boltzmann transport with three-phonon scattering and randomly sampled four-phonon processes, after a fit of force constants to given forces (6 atoms, 2,025 three-phonon q-points): 16 min on 16 vCPUs (AMD EPYC).", "Together these used 5.8 vCPU-hours."]}}